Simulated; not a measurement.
{"formula": "K2PmTbSe4", "space_group": "P2/m", "property": "band gap", "method": {"name": "HSE06, without phonons or spin–orbit coupling", "program": "our DFT code", "known_error": "In our tests on six semiconductors with 4f electrons in the core, HSE06's gap was narrower than the measured one, mostly an edge of absorption, by 0.35 eV on average and by up to 0.6."}, "notes": ["Real 4f levels can lie within the gap, and absorb light below it.", "Coordinates of k are in the reciprocal axes of the conventional cell.", "The remaining notes are on the crystal's structure and ground state.", "Pm and Tb are calculated as trivalent, with their 4f electrons held in the core, so those moments and levels are left out. Their PAW files are pslibrary's, regenerated with an added f projector that was set by agreement with VASP."], "values": {"band_gap_eV": 2.64, "gap_type": "direct", "valence_top_at": "Γ", "conduction_bottom_at": "Γ", "least_direct_gap_eV": 2.64}, "structure": {"cell": {"a": 7.334, "b": 4.233, "c": 7.948, "beta": 107.91}, "sites": [["K", "1a", 0, 0, 0], ["K", "1e", 0.5, 0.5, 0], ["Pm", "1f", 0, 0.5, 0.5], ["Tb", "1g", 0.5, 0, 0.5], ["Se", "2m", 0.2424, 0, 0.712], ["Se", "2n", 0.2683, 0.5, 0.2905]], "relaxed_in": "r²SCAN+rVV10", "starting_structure": "a calculated one from the Alexandria database"}, "ground_state": {"method": "r²SCAN+rVV10", "program": "our DFT code", "energy_above_hull_meV_per_atom": 2, "band_gap_eV": 2.17, "magnetic_order_without_4f_moments": "none"}, "notes_on_the_results": {"notes": ["The conduction bands are as low at the zone-boundary point k = (0.5, 0.5, −0.5), to within 0.01 eV."]}, "run_times": {"this_property": ["Our DFT code, HSE06 single point with band energies (8 atoms, 48 k-points, bands at 4 k-points): 2.2 min on 16 vCPUs (Intel Xeon)."]}}